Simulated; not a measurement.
{"formula": "Pt0.857Ti0.143Se2", "space_group": "P-3m1", "property": "random alloy", "of": {"alloy": "Pt1-xTixSe2", "x": 0.143}, "method": {"name": "r²SCAN+rVV10 on a special quasirandom cell of 63 atoms, at 0 K and without the entropy of mixing; the gap is HSE06's without spin–orbit coupling, from that cell's highest filled level to its lowest empty one", "program": "The DFT code, and icet 4.0 for the arrangement", "known_error": "In our tests on nine compounds of Pd, Pt or Ir without moments, none an oxide, fluoride or chloride, HSE06 missed the measured gap by 0.3 eV on average, either way."}, "notes": ["The gap is that of one small arrangement, whose outermost levels may lie on a few atoms, so it can differ in a larger cell.", "In our tests two codes' mixing energies differed by up to 1.3 meV per atom, which here would be 0.03 eV in the interaction parameter.", "Spin–orbit coupling is left out, which may narrow the gap.", "The cell holds only 3 Ti atoms, so it is a rough stand-in for a random alloy.", "The distances are means over each shared site's 6 nearest atoms.", "The formation energy is relative to fcc Pt, ω-Ti (lower in r²SCAN+rVV10 than its usual form) and trigonal Se."], "values": {"band_gap_eV": 0.53, "mixing_energy_meV_per_atom": 23.5, "interaction_parameter_eV_per_shared_site": 0.577, "formation_energy_eV_per_atom": -0.542, "density_g_per_cm3": 8.4, "volume_Å3_per_atom": 21.87, "volume_above_vegards_law_percent": 2.6, "mean_nearest_neighbour_distances_Å": {"Pt–Se": 2.51, "Ti–Se": 2.58}}, "structure": {"cell": {"a": 3.672, "c": 5.619}, "sites": [[{"Pt": 0.857, "Ti": 0.143}, "1a", 0, 0, 0], ["Se", "2d", "1/3", "2/3", 0.2421]], "relaxed_in": "r²SCAN+rVV10", "starting_structure": "one between the relaxed PtSe2 and TiSe2, both begun in the structure of PtSe2, which is a measured one from the Crystallography Open Database"}, "ground_state": {"method": "r²SCAN+rVV10", "program": "dft", "energy_above_hull_meV_per_atom": 24}, "notes_on_the_results": {"notes": ["TiSe2 keeps this space group, but differs much from PtSe2 in its atoms' places or its cell's shape, and the mixing energy and Vegard's law are taken from that form.", "Neither end member was found to have moments, and the cell was calculated without spin. Another cell, which was started with parallel spins on Pt, gave a mixing energy of 23.5 meV per atom, at x = 0.143.", "The structure is the supercell's average, in PtSe2's symmetry, and the atoms lie up to 0.35 Å from its sites. A learned potential took the relaxation's first steps, and DFT finished it."]}, "run_times": {"this_property": ["r²SCAN+rVV10 single point, 4 runs (3 atoms): from 4 s (700 k-points, light settings) to 6 s (700 k-points, spin-polarised, light settings) on 4 vCPUs, summing to 21 s.", "r²SCAN+rVV10 relaxation, 3 runs (3 atoms): from 8 s (288 k-points, 8 steps) to 38 s (3,888 k-points, 6 steps) on 4 vCPUs (Intel Xeon), summing to 65 s.", "r²SCAN+rVV10 single point with band energies, 3 runs (3 atoms, 864 k-points): from 6 s (bands at 14 k-points) to 18 s (bands at 1,251 k-points) on 4 vCPUs, summing to 34 s.", "r²SCAN+rVV10 single point with density of states (3 atoms, 2,673 k-points): 13 s on 4 vCPUs (Intel Xeon 6975P-C).", "r²SCAN+rVV10+SOC single point with density of states (3 atoms, 2,673 k-points): 25 s on 4 vCPUs (Intel Xeon 6975P-C).", "r²SCAN+rVV10+SOC single point with band energies (3 atoms, 2,673 k-points, bands at 11 k-points): 55 s on 4 vCPUs (Intel Xeon Platinum 8259CL).", "The learned potential PET-MAD, first guess at the structure, which DFT may not use (3 atoms): 11 s on 4 vCPUs (AMD EPYC).", "r²SCAN+rVV10 single point, 5 runs (3 atoms): from 6 s (576 k-points, light settings) to 9 s (576 k-points, spin-polarised, light settings) on 4 vCPUs, summing to 38 s.", "r²SCAN+rVV10 single point, 2 runs (63 atoms, 80 k-points): 4.0 to 5.0 min each on 16 vCPUs (AMD EPYC).", "r²SCAN+rVV10 relaxation, 3 runs (3 atoms): from 9 s (288 k-points, 5 steps) to 16 s (648 k-points, 7 steps) on 4 vCPUs (Intel Xeon), summing to 35 s.", "r²SCAN+rVV10 relaxation, 4 runs: from 11 s (3 atoms, 3,600 k-points, 7 steps) to 10 min (63 atoms, 36 k-points, spin-polarised, 8 steps) on 16 vCPUs (AMD EPYC), summing to 22 min.", "r²SCAN+rVV10 single point with band energies, 2 runs (3 atoms, 847 k-points): 7 s (bands at 26 k-points) and 11 s (bands at 348 k-points) on 4 vCPUs.", "r²SCAN+rVV10 single point with band energies, 4 runs: from 8 s (3 atoms, 847 k-points, bands at 1,356 k-points) to 7.6 min (63 atoms, 3×3×3 k-mesh, bands at 97 k-points) on 16 vCPUs (AMD EPYC), summing to 18 min.", "The learned potential PET-OMat, relaxations of the shaken end members, with the choice of their supercell (63 atoms): 26 s on 4 vCPUs (AMD EPYC).", "icet and the learned potential PET-OMat, search for a special quasirandom structure, and its relaxation to start DFT from (63 atoms): 66 s on 4 vCPUs (AMD EPYC).", "r²SCAN+rVV10 relaxation, unconverged (63 atoms, 36 k-points, 6 steps): 5.8 min on 16 vCPUs (AMD EPYC).", "HSE06 single point with band energies (63 atoms, 4 k-points, bands at 3 k-points): 3.3 min on 32 vCPUs (AMD EPYC).", "HSE06 single point (63 atoms, 4 k-points): 82 s on 32 vCPUs (AMD EPYC).", "Together these used 18 vCPU-hours.", "Of these, the runs added for a random alloy's supercell (methods run: r²SCAN+rVV10, a learned potential, HSE06) used 18 vCPU-hours.", "A calculation may also rest on runs that weren't added for it.", "Its runs, timed or not, include those on its pure end members."]}}